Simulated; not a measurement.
{"material": "amorphous SiO₂/largely crystalline HfO₂ with an oxide layer of 50% Mg and 50% Po, at 10.9×10¹⁴ cations/cm²", "family": "thinner and thicker dipole layers between amorphous silica and largely crystalline hafnia", "design": {"dopant": "Mg", "codopant": "Po", "share": 50, "cations": 12}, "added_cations_1e14_per_cm2": {"Mg": 5.44, "Po": 5.44}, "method": "Learned potentials made this structure. NEP89 quenched the two films, and PET-MAD relaxed them, and then, with every mass set to 25 u, melted the middle of the stack at 5000 K, held it at 3200 K for 4.5 ps, cooled it to 1400 K in 9 ps and then to 100 K, and relaxed it. r²SCAN at 500 eV (PAW, Γ point, dipole correction) then relaxed it for up to 12 steps, towards 0.12 eV/Å. Atoms tagged 0 stayed where the potentials put them, and those tagged 2 moved as one body. The undoped stacks' and crystalline oxides' values were calculated beforehand in the DFT code, with the same PAW files. A threshold shift is the vacuum step of a blank, which is the same stack with a layer of HfO₂, less this stack's. The blank's layer has as many cations as this one. What HSE06 adds to the blank is taken from a blank with eight. No cell was tested for whether bonds still join the silica to the hafnia.", "check_against_measurements": "At this dose the method failed its check. With La, Al and Y, mean shifts from the blank were 0.37 V off, where predicting no shift gives 0.29, though the three came out in the measured order. From the stack with no layer, which wasn't the check's zero, they were 0.20 V off. The measured values were interpolated or scaled from other doses, and the other elements and quantities are unchecked at this one. Measured with Mg alone, in other stacks: −0.2 V (Ritzenthaler et al., ICICDT 2015) and −0.5 V (Sato et al., VLSI Symposium 2008), both at unknown doses. No measured shift was compared for Po.", "limits": "There is no silicon channel, gate metal or fixed charge, and the layer was put at the interface by hand. The potentials have no explicit long-range electrostatics. PET-MAD's energies favour large dipoles more than r²SCAN's do, so it probably exaggerates differences between layers. The slab's free faces can set its gap. The melt's height is fixed by an assumed volume for each oxide, which the added thickness mostly repeats.", "note": "This is one small glass. Its step scatters from glass to glass by 0.6 to 1.2 V, depending on the layer, so only the mean of many is a prediction. A state's shares are as the DFT code divides it among the atoms, and another division would give other shares.", "zero_of_the_shifts": "The blank only adds HfO₂ to HfO₂, which should shift nothing, yet its vacuum step lies 0.41 ± 0.05 V from that of the stack with no layer, for an unknown cause. So the zero of these shifts is unsure by about that much, and those from the blank were mostly more negative than the measured ones.", "threshold_shift_of_all_cells_V": {"mean": -0.661, "standard_error": 0.072, "cells": 127, "mean_from_the_stack_with_no_layer": -0.252}, "r2SCAN": {"vacuum_step_hafnia_less_silica_eV": -1.028, "slab_gap_eV": 3.206, "highest_filled_state_shares": {"Si": 0.03, "O": 0.96, "Hf": 0.0, "Po": 0.0, "Mg": 0.01}, "lowest_empty_state_shares": {"Si": 0.03, "O": 0.47, "Hf": 0.04, "Po": 0.46, "Mg": 0.0}, "threshold_shift_V": -0.697, "largest_force_left_eV_per_angstrom": 0.055, "dopants": {"Mg": {"effective_coordination_number": 4.31, "oxygen_bond_angstrom": 2.0, "share_of_its_oxygens_on_Si": 0.6, "share_of_its_oxygens_on_Hf": 0.35}, "Po": {"effective_coordination_number": 3.64, "oxygen_bond_angstrom": 2.086, "share_of_its_oxygens_on_Si": 0.56, "share_of_its_oxygens_on_Hf": 0.36}}, "Si_O_Si_bridges": 36, "oxygens_on_one_Si": 24, "O_O_bonds": 0}, "structure_from_the_learned_potentials": {"cell_angstrom": [10.5, 10.5, 30.0], "elements": "Si Si O O O O Si Si O Si Si Si O O Si O O O O O Si Si Si O Si Si O O Si Si O Si O O O O O Si Si O O O O O O O O O O O Si O Si O O O Si O O O Si O O O O O O O O Si Si O O O O O O O O Hf Hf O Hf Hf O O Hf O O Hf Hf O O O Hf O O O O O O O Hf O O Hf Hf Hf Hf O O Hf Hf O O O Hf Hf O O O O O O Hf O O Hf Hf O O O O Hf O O Hf O O O Hf O Hf O O Po Mg O O O O O O Mg O Mg Po O O Po Mg O O O Po Po O Po O O O Mg O Mg", "tags": "010100010111011111010101011000001110111100011011101101011010000110011010122222112222222112211212121211111112222112212221112122121212211111221111111111111111111111111111111111", "positions_angstrom": [[0.085, 1.847, 6.299], [0.976, 8.001, 9.219], [5.733, 1.923, 8.962], [2.322, 9.694, 13.616], [9.48, 2.924, 5.668], [9.494, 8.159, 6.239], [8.336, 3.964, 6.295], [5.713, 0.914, 14.818], [6.788, 7.422, 6.009], [0.781, 10.003, 13.955], [6.782, 2.263, 10.177], [3.726, 9.909, 12.796], [6.843, 3.628, 5.72], [1.499, 6.619, 14.168], [5.265, 7.899, 11.215], [6.38, 9.069, 11.26], [5.751, 6.363, 11.446], [7.877, 4.717, 18.67], [8.656, 5.58, 6.19], [8.42, 2.412, 17.774], [0.212, 9.227, 6.59], [3.839, 3.43, 14.905], [4.4, 2.756, 8.567], [6.322, 6.769, 15.073], [8.275, 7.118, 6.671], [8.837, 7.046, 9.696], [10.407, 6.75, 9.255], [4.267, 8.167, 5.228], [3.259, 9.254, 5.978], [3.869, 7.798, 8.346], [1.657, 8.867, 5.867], [5.261, 3.991, 5.981], [6.474, 1.375, 11.484], [8.14, 5.898, 10.525], [1.463, 2.705, 11.493], [4.216, 2.88, 5.356], [3.594, 0.436, 11.632], [7.687, 7.724, 15.028], [10.302, 8.341, 11.658], [3.626, 3.194, 9.929], [1.594, 2.156, 5.75], [10.28, 0.24, 6.103], [2.362, 7.375, 8.774], [4.695, 7.961, 9.698], [4.149, 8.359, 12.338], [8.092, 7.309, 8.291], [8.282, 1.811, 9.612], [0.082, 3.008, 15.976], [6.59, 3.851, 10.537], [3.715, 9.208, 7.548], [6.953, 5.203, 11.424], [9.015, 8.408, 10.628], [5.203, 6.975, 5.907], [2.888, 2.981, 13.702], [8.313, 3.641, 7.875], [7.836, 4.234, 15.905], [7.495, 3.711, 17.383], [0.012, 2.103, 7.901], [1.11, 8.569, 10.722], [4.516, 6.73, 7.347], [3.172, 1.799, 6.027], [5.078, 5.465, 5.281], [3.427, 1.845, 7.638], [3.146, 3.593, 16.407], [10.008, 3.735, 9.846], [3.462, 0.288, 5.471], [4.916, 3.97, 7.593], [9.091, 6.851, 15.093], [6.003, 0.456, 16.321], [9.313, 2.744, 8.769], [0.754, 5.844, 12.964], [0.502, 9.185, 8.209], [0.453, 9.278, 20.296], [4.322, 4.25, 22.959], [1.845, 2.495, 24.717], [4.654, 6.0, 24.771], [9.904, 2.492, 24.772], [1.845, 5.997, 24.718], [4.802, 10.384, 13.945], [9.698, 6.072, 18.755], [3.211, 9.497, 23.244], [7.094, 9.498, 24.716], [5.799, 7.746, 24.346], [0.548, 4.242, 24.347], [4.322, 0.748, 22.96], [1.794, 7.747, 22.759], [0.547, 7.743, 24.346], [0.136, 4.153, 18.981], [0.354, 1.048, 14.202], [0.55, 0.743, 24.347], [8.462, 9.496, 23.244], [7.178, 0.92, 14.063], [2.741, 4.45, 18.837], [9.574, 0.744, 22.959], [4.214, 0.476, 20.408], [7.044, 7.743, 22.759], [10.317, 0.218, 17.462], [1.845, 9.495, 24.717], [7.65, 8.608, 16.399], [7.096, 5.998, 24.718], [8.427, 7.636, 19.204], [2.896, 9.575, 21.208], [6.907, 4.496, 20.654], [5.737, 1.747, 19.985], [1.761, 5.488, 11.716], [1.758, 7.806, 20.648], [1.535, 4.33, 20.527], [3.211, 5.999, 23.244], [5.797, 0.746, 24.346], [4.653, 9.496, 24.771], [7.092, 2.495, 24.716], [0.547, 7.298, 15.968], [9.453, 9.432, 18.898], [9.905, 5.994, 24.769], [1.794, 4.246, 22.761], [8.231, 5.912, 21.084], [8.461, 2.493, 23.245], [8.462, 5.994, 23.244], [4.651, 2.499, 24.772], [8.314, 9.386, 21.167], [3.096, 2.212, 21.119], [5.206, 4.39, 19.427], [9.572, 4.242, 22.96], [8.026, 2.707, 20.993], [3.211, 2.498, 23.244], [7.044, 0.745, 22.76], [3.116, 1.044, 16.46], [5.796, 4.247, 24.348], [6.107, 9.29, 17.45], [7.042, 4.248, 22.761], [5.695, 6.228, 20.994], [1.794, 0.748, 22.759], [9.572, 7.745, 22.957], [6.916, 7.896, 20.588], [5.716, 7.645, 18.873], [4.463, 10.173, 18.548], [7.379, 0.674, 20.554], [0.478, 2.666, 20.962], [4.323, 7.748, 22.958], [9.904, 9.494, 24.771], [1.066, 0.78, 20.775], [9.55, 0.785, 19.955], [4.318, 6.263, 19.516], [2.934, 7.674, 19.131], [4.482, 4.936, 14.691], [2.71, 9.95, 17.454], [1.287, 4.082, 17.253], [0.44, 9.176, 15.285], [2.522, 6.82, 16.444], [7.331, 4.806, 12.899], [2.283, 0.753, 19.193], [4.457, 8.598, 16.388], [0.046, 7.863, 17.918], [9.476, 2.702, 19.558], [5.914, 3.413, 17.186], [0.965, 2.799, 13.494], [3.961, 7.094, 15.011], [0.506, 6.197, 20.332], [5.166, 2.466, 14.778], [4.224, 2.918, 18.221], [6.469, 4.829, 14.573], [5.789, 9.719, 20.872], [10.459, 5.533, 16.871], [10.187, 6.897, 12.333], [7.604, 10.286, 12.36], [9.434, 1.357, 16.065], [0.044, 4.523, 13.559], [1.512, 4.159, 10.155], [7.62, 8.648, 13.699], [2.974, 5.965, 21.117], [7.483, 10.144, 18.753], [3.39, 2.274, 11.775], [10.294, 9.543, 12.72], [9.513, 4.81, 15.207]]}, "structure_after_r2SCAN": {"cell_angstrom": [10.5, 10.5, 30.0], "elements": "Si Si O O O O Si Si O Si Si Si O O Si O O O O O Si Si Si O Si Si O O Si Si O Si O O O O O Si Si O O O O O O O O O O O Si O Si O O O Si O O O Si O O O O O O O O Si Si O O O O O O O O Hf Hf O Hf Hf O O Hf O O Hf Hf O O O Hf O O O O O O O Hf O O Hf Hf Hf Hf O O Hf Hf O O O Hf Hf O O O O O O Hf O O Hf Hf O O O O Hf O O Hf O O O Hf O Hf O O Po Mg O O O O O O Mg O Mg Po O O Po Mg O O O Po Po O Po O O O Mg O Mg", "tags": "010100010111011111010101011000001110111100011011101101011010000110011010122222112222222112211212121211111112222112212221112122121212211111221111111111111111111111111111111111", "positions_angstrom": [[0.085, 1.847, 6.299], [0.978, 7.994, 9.198], [5.733, 1.923, 8.962], [2.44, 9.613, 13.535], [9.48, 2.924, 5.668], [9.494, 8.159, 6.239], [8.336, 3.964, 6.295], [5.834, 0.809, 14.701], [6.788, 7.422, 6.009], [0.908, 9.873, 13.929], [6.804, 2.208, 10.162], [3.821, 9.826, 12.693], [6.843, 3.628, 5.72], [1.656, 6.604, 14.002], [5.339, 7.814, 11.169], [6.425, 9.01, 11.187], [5.836, 6.29, 11.43], [7.956, 4.562, 18.515], [8.656, 5.58, 6.19], [8.48, 2.241, 17.634], [0.212, 9.227, 6.59], [3.96, 3.314, 14.782], [4.4, 2.756, 8.567], [6.452, 6.663, 14.968], [8.275, 7.118, 6.671], [8.866, 7.001, 9.665], [10.426, 6.731, 9.203], [4.267, 8.167, 5.228], [3.259, 9.254, 5.978], [3.869, 7.798, 8.346], [1.657, 8.867, 5.867], [5.261, 3.991, 5.981], [6.531, 1.306, 11.463], [8.188, 5.818, 10.449], [1.477, 2.58, 11.428], [4.216, 2.88, 5.356], [3.661, 0.33, 11.512], [7.808, 7.621, 14.895], [10.346, 8.216, 11.657], [3.647, 3.196, 9.929], [1.594, 2.156, 5.75], [10.28, 0.24, 6.103], [2.362, 7.375, 8.774], [4.727, 7.894, 9.679], [4.227, 8.254, 12.3], [8.092, 7.309, 8.291], [8.292, 1.763, 9.576], [0.174, 2.856, 15.859], [6.621, 3.79, 10.529], [3.715, 9.208, 7.548], [7.04, 5.132, 11.385], [9.043, 8.327, 10.653], [5.203, 6.975, 5.907], [2.991, 2.876, 13.587], [8.313, 3.641, 7.875], [7.951, 4.078, 15.772], [7.58, 3.555, 17.242], [0.012, 2.103, 7.901], [1.122, 8.532, 10.712], [4.516, 6.73, 7.347], [3.172, 1.799, 6.027], [5.078, 5.465, 5.281], [3.427, 1.845, 7.638], [3.28, 3.465, 16.276], [9.998, 3.7, 9.875], [3.462, 0.288, 5.471], [4.916, 3.97, 7.593], [9.227, 6.759, 14.987], [6.027, 0.354, 16.219], [9.313, 2.744, 8.769], [0.906, 5.746, 12.857], [0.502, 9.185, 8.209], [0.496, 9.105, 20.143], [4.371, 4.088, 22.788], [1.894, 2.332, 24.546], [4.703, 5.837, 24.6], [9.953, 2.33, 24.601], [1.894, 5.835, 24.547], [4.95, 10.287, 13.79], [9.772, 5.901, 18.636], [3.26, 9.334, 23.073], [7.143, 9.336, 24.545], [5.848, 7.583, 24.175], [0.596, 4.079, 24.176], [4.37, 0.585, 22.789], [1.843, 7.585, 22.588], [0.596, 7.581, 24.174], [0.215, 3.976, 18.832], [0.432, 0.905, 14.128], [0.599, 0.58, 24.176], [8.511, 9.333, 23.073], [7.327, 0.78, 14.003], [2.834, 4.26, 18.701], [9.623, 0.582, 22.788], [4.256, 0.307, 20.252], [7.093, 7.581, 22.588], [10.376, 0.06, 17.334], [1.894, 9.332, 24.546], [7.75, 8.554, 16.237], [7.145, 5.836, 24.548], [8.482, 7.458, 19.031], [2.934, 9.417, 21.032], [6.969, 4.345, 20.504], [5.775, 1.583, 19.782], [1.891, 5.362, 11.605], [1.808, 7.637, 20.484], [1.614, 4.135, 20.379], [3.259, 5.836, 23.073], [5.846, 0.583, 24.176], [4.702, 9.333, 24.6], [7.141, 2.332, 24.545], [0.686, 7.132, 15.893], [9.492, 9.256, 18.751], [9.954, 5.831, 24.598], [1.843, 4.084, 22.59], [8.296, 5.748, 20.908], [8.51, 2.33, 23.074], [8.51, 5.831, 23.073], [4.7, 2.337, 24.601], [8.361, 9.222, 20.983], [3.173, 2.084, 20.93], [5.29, 4.217, 19.265], [9.621, 4.079, 22.789], [8.069, 2.548, 20.82], [3.26, 2.336, 23.073], [7.093, 0.583, 22.589], [3.08, 0.912, 16.29], [5.845, 4.085, 24.177], [6.14, 9.134, 17.284], [7.09, 4.085, 22.59], [5.749, 6.081, 20.813], [1.843, 0.586, 22.588], [9.621, 7.582, 22.786], [6.957, 7.744, 20.409], [5.77, 7.483, 18.676], [4.497, 10.047, 18.368], [7.423, 0.521, 20.38], [0.531, 2.486, 20.815], [4.372, 7.585, 22.786], [9.953, 9.331, 24.6], [1.092, 0.598, 20.624], [9.582, 0.618, 19.802], [4.363, 6.088, 19.343], [2.998, 7.509, 18.98], [4.599, 4.821, 14.557], [2.725, 9.839, 17.306], [1.401, 3.919, 17.114], [0.685, 9.049, 15.289], [2.657, 6.6, 16.305], [7.486, 4.738, 12.842], [2.312, 0.611, 19.032], [4.504, 8.478, 16.173], [0.142, 7.693, 17.808], [9.543, 2.537, 19.415], [6.001, 3.267, 17.038], [1.061, 2.666, 13.456], [4.043, 6.947, 14.853], [0.573, 6.016, 20.195], [5.285, 2.355, 14.624], [4.346, 2.752, 18.091], [6.584, 4.738, 14.492], [5.827, 9.56, 20.71], [10.567, 5.374, 16.738], [10.277, 6.726, 12.219], [7.676, 10.188, 12.26], [9.521, 1.227, 15.965], [0.236, 4.438, 13.515], [1.516, 4.029, 10.105], [7.743, 8.509, 13.538], [3.04, 5.793, 20.948], [7.519, 9.971, 18.594], [3.425, 2.174, 11.691], [10.356, 9.354, 12.78], [9.609, 4.693, 15.086]]}, "run_times": ["melt and quench of 2 cells with the learned potential PET-MAD, 64 runs (174 atoms): 2,159 to 5,844 s each on 4 vCPUs (AMD EPYC, Intel Xeon).", "r²SCAN relaxation, 128 runs (174 atoms): 508 to 2,954 s each on 16 vCPUs (AMD EPYC, Intel Xeon).", "HSE06 single point, 4 runs (174 atoms): 959 to 1,443 s each on 16 vCPUs (AMD EPYC)."]}